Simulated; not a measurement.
{"formula": "Li2PtO3", "space_group": "C2/m", "property": "shifts of the vibrations at Γ with pressure", "method": {"name": "harmonic modes at Γ, from force constants by perturbation theory in r²SCAN, in cells with 2% less and more volume, with the shape and atoms relaxed", "program": "The DFT code, with our own scripts for the modes and their slopes", "known_error": "In our tests on 14 insulators without moments, half of 62 measured slopes, all under 10 cm⁻¹ per GPa, were met within 0.4, and nine in ten within 1.1."}, "notes": ["A Grüneisen parameter is −d ln ν/d ln V, and a slope is that times the frequency over the bulk modulus, both at zero pressure and 0 K.", "In our tests, two codes' Grüneisen parameters differed by up to 0.15 for lines above 170 cm⁻¹, and mostly by up to 0.4 for those from 90 to 150, and none under 90 was compared. For a line near 90 cm⁻¹ that pressure softens fast, they were −5.9 and −4.4.", "Polar modes are taken at their transverse frequencies.", "The cell's angles change too, so the axes' changes needn't add up to the volume's.", "The values leave out spin–orbit coupling.", "The remaining notes are on the crystal's structure and ground state.", "In our tests on compounds of Rh, Ir, Pd, Pt or Au with oxygen or a halogen, the gap in r²SCAN was typically 30 to 50% narrower than HSE06's, which may itself be too wide."], "structure": {"cell": {"a": 5.195, "b": 8.986, "c": 5.071, "beta": 110}, "sites": [["Li", "2a", 0, 0, 0], ["Li", "2d", 0, 0.5, 0.5], ["Li", "4g", 0, 0.3372, 0], ["Pt", "4h", 0, 0.1667, 0.5], ["O", "4i", 0.2319, 0, 0.7357], ["O", "8j", 0.249, 0.1735, 0.2668]], "relaxed_in": "r²SCAN", "starting_structure": "a calculated one from the Open Quantum Materials Database"}, "values": {"highest_mode_slope_cm-1_per_GPa": 3.7, "highest_mode_gruneisen_parameter": 0.7, "least_gruneisen_parameter_of_modes_from_50_cm-1": 0.31, "modes": [{"frequency_cm-1": 153, "symmetry": "Bu", "allowed_in": "infrared", "gruneisen_parameter": 6.9, "slope_cm-1_per_GPa": 9.2, "kinetic_energy_and_motion": "Li 95%; stretches Li–O"}, {"frequency_cm-1": 155, "symmetry": "Bg", "allowed_in": "Raman", "gruneisen_parameter": 1.1, "slope_cm-1_per_GPa": 1.4, "kinetic_energy_and_motion": "Pt 81%"}, {"frequency_cm-1": 185, "symmetry": "Au", "allowed_in": "infrared", "gruneisen_parameter": 5.24, "slope_cm-1_per_GPa": 8.4, "kinetic_energy_and_motion": "Li 95%; stretches Li–O"}, {"frequency_cm-1": 215, "symmetry": "Bu", "allowed_in": "infrared", "gruneisen_parameter": 2.86, "slope_cm-1_per_GPa": 5.3, "kinetic_energy_and_motion": "Li 87%; stretches Li–O"}, {"frequency_cm-1": 238, "symmetry": "Bg", "allowed_in": "Raman", "gruneisen_parameter": 0.84, "slope_cm-1_per_GPa": 1.7, "kinetic_energy_and_motion": "Pt 84%"}, {"frequency_cm-1": 244, "symmetry": "Ag", "allowed_in": "Raman", "gruneisen_parameter": 0.31, "slope_cm-1_per_GPa": 0.7, "kinetic_energy_and_motion": "Pt 93%"}, {"frequency_cm-1": 265, "symmetry": "Bu", "allowed_in": "infrared", "gruneisen_parameter": 1.73, "slope_cm-1_per_GPa": 4.0, "kinetic_energy_and_motion": "O 82%, Li 17%; stretches Li–O"}, {"frequency_cm-1": 266, "symmetry": "Bg", "allowed_in": "Raman", "gruneisen_parameter": 2.27, "slope_cm-1_per_GPa": 5.2, "kinetic_energy_and_motion": "Li 84%, Pt 15%; stretches Li–O"}, {"frequency_cm-1": 280, "symmetry": "Bg", "allowed_in": "Raman", "gruneisen_parameter": 0.77, "slope_cm-1_per_GPa": 1.9, "kinetic_energy_and_motion": "O 97%"}, {"frequency_cm-1": 290, "symmetry": "Au", "allowed_in": "infrared", "gruneisen_parameter": 1.87, "slope_cm-1_per_GPa": 4.7, "kinetic_energy_and_motion": "Li 98%; stretches Li–O"}, {"frequency_cm-1": 299, "symmetry": "Ag", "allowed_in": "Raman", "gruneisen_parameter": 1.05, "slope_cm-1_per_GPa": 2.7, "kinetic_energy_and_motion": "O 100%"}, {"frequency_cm-1": 307, "symmetry": "Bu", "allowed_in": "infrared", "gruneisen_parameter": 2.24, "slope_cm-1_per_GPa": 6.0, "kinetic_energy_and_motion": "Li 81%, O 18%; stretches Li–O"}, {"frequency_cm-1": 319, "symmetry": "Ag", "allowed_in": "Raman", "gruneisen_parameter": 2.19, "slope_cm-1_per_GPa": 6.1, "kinetic_energy_and_motion": "Li 95%; stretches Li–O"}, {"frequency_cm-1": 333, "symmetry": "Bu", "allowed_in": "infrared", "gruneisen_parameter": 0.73, "slope_cm-1_per_GPa": 2.1, "kinetic_energy_and_motion": "O 74%, Li 23%"}, {"frequency_cm-1": 339, "symmetry": "Au", "allowed_in": "infrared", "gruneisen_parameter": 0.73, "slope_cm-1_per_GPa": 2.1, "kinetic_energy_and_motion": "O 95%"}, {"frequency_cm-1": 351, "symmetry": "Bg", "allowed_in": "Raman", "gruneisen_parameter": 2.14, "slope_cm-1_per_GPa": 6.5, "kinetic_energy_and_motion": "Li 92%; stretches Li–O"}, {"frequency_cm-1": 370, "symmetry": "Bu", "allowed_in": "infrared", "gruneisen_parameter": 1.55, "slope_cm-1_per_GPa": 5.0, "kinetic_energy_and_motion": "Li 86%; stretches Li–O"}, {"frequency_cm-1": 383, "symmetry": "Ag", "allowed_in": "Raman", "gruneisen_parameter": 0.86, "slope_cm-1_per_GPa": 2.9, "kinetic_energy_and_motion": "O 100%"}, {"frequency_cm-1": 385, "symmetry": "Au", "allowed_in": "infrared", "gruneisen_parameter": 1.65, "slope_cm-1_per_GPa": 5.5, "kinetic_energy_and_motion": "Li 97%; stretches Li–O"}, {"frequency_cm-1": 394, "symmetry": "Bu", "allowed_in": "infrared", "gruneisen_parameter": 1.82, "slope_cm-1_per_GPa": 6.2, "kinetic_energy_and_motion": "Li 96%; stretches Li–O"}, {"frequency_cm-1": 400, "symmetry": "Bu", "allowed_in": "infrared", "gruneisen_parameter": 2.24, "slope_cm-1_per_GPa": 7.8, "kinetic_energy_and_motion": "Li 85%; stretches Li–O"}, {"frequency_cm-1": 479, "symmetry": "Bg", "allowed_in": "Raman", "gruneisen_parameter": 0.98, "slope_cm-1_per_GPa": 4.1, "kinetic_energy_and_motion": "O 90%; stretches Pt–O"}, {"frequency_cm-1": 516, "symmetry": "Bu", "allowed_in": "infrared", "gruneisen_parameter": 0.75, "slope_cm-1_per_GPa": 3.4, "kinetic_energy_and_motion": "O 81%; stretches Pt–O"}, {"frequency_cm-1": 518, "symmetry": "Au", "allowed_in": "infrared", "gruneisen_parameter": 0.77, "slope_cm-1_per_GPa": 3.5, "kinetic_energy_and_motion": "O 84%; stretches Pt–O"}, {"frequency_cm-1": 528, "symmetry": "Ag", "allowed_in": "Raman", "gruneisen_parameter": 0.72, "slope_cm-1_per_GPa": 3.3, "kinetic_energy_and_motion": "O 92%; stretches Pt–O"}, {"frequency_cm-1": 536, "symmetry": "Bg", "allowed_in": "Raman", "gruneisen_parameter": 0.72, "slope_cm-1_per_GPa": 3.3, "kinetic_energy_and_motion": "O 91%; stretches Pt–O"}, {"frequency_cm-1": 561, "symmetry": "Bu", "allowed_in": "infrared", "gruneisen_parameter": 0.58, "slope_cm-1_per_GPa": 2.9, "kinetic_energy_and_motion": "O 73%; stretches Pt–O"}, {"frequency_cm-1": 564, "symmetry": "Bg", "allowed_in": "Raman", "gruneisen_parameter": 0.92, "slope_cm-1_per_GPa": 4.5, "kinetic_energy_and_motion": "O 99%; stretches Pt–O"}, {"frequency_cm-1": 572, "symmetry": "Bu", "allowed_in": "infrared", "gruneisen_parameter": 0.79, "slope_cm-1_per_GPa": 3.9, "kinetic_energy_and_motion": "O 94%; stretches Pt–O"}, {"frequency_cm-1": 574, "symmetry": "Ag", "allowed_in": "Raman", "gruneisen_parameter": 0.92, "slope_cm-1_per_GPa": 4.6, "kinetic_energy_and_motion": "O 97%; stretches Pt–O"}, {"frequency_cm-1": 574, "symmetry": "Au", "allowed_in": "infrared", "gruneisen_parameter": 0.84, "slope_cm-1_per_GPa": 4.2, "kinetic_energy_and_motion": "O 97%; stretches Pt–O"}, {"frequency_cm-1": 581, "symmetry": "Au", "allowed_in": "infrared", "gruneisen_parameter": 0.86, "slope_cm-1_per_GPa": 4.3, "kinetic_energy_and_motion": "O 100%; stretches Pt–O"}, {"frequency_cm-1": 606, "symmetry": "Ag", "allowed_in": "Raman", "gruneisen_parameter": 0.7, "slope_cm-1_per_GPa": 3.7, "kinetic_energy_and_motion": "O 100%; stretches Pt–O"}], "bulk_modulus_GPa": 115, "percent_change_of_axes_for_1_percent_of_volume": {"a": 0.26, "b": 0.26, "c": 0.46}}, "ground_state": {"method": "r²SCAN", "program": "dft", "energy_above_hull_meV_per_atom": 0, "magnetic_order": "none"}, "notes_on_the_results": {"notes": ["A separate calculation of its harmonic spectrum, by frozen waves, found no imaginary mode at its own wavevectors."]}, "run_times": {"this_property": ["r²SCAN relaxation in a fixed cell, 7 runs (12 atoms, 392 k-points): from 9 s (2 steps) to 18 s (5 steps) on 16 vCPUs (AMD EPYC), summing to 98 s.", "r²SCAN DFPT Γ-point phonons with their ground state, 3 runs (12 atoms, 135 k-points): 27 to 33 s each on 16 vCPUs (Intel Xeon), summing to 90 s.", "Together these used 50 vCPU-minutes."]}}